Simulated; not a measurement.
{"formula": "SrAl2SiO3N2", "space_group": "P2_12_12_1", "property": "electric field gradients and quadrupole couplings", "method": {"name": "r²SCAN", "program": "dft", "known_error": "In our tests on 74 crystals, 83 quadrupole couplings of various elements lay typically 10% from the measured ones, and within 25% four times in five, though small ones can be far off."}, "notes": ["The gradients are for atoms at rest. Vzz is the tensor's principal value of largest size. A coupling is the size of eQVzz/h, for the isotope's tabulated quadrupole moment Q (Stone, IAEA, INDC(NDS)-0833, 2021). A site's number counts its element's sites in the structure's order.", "The remaining notes are on the crystal's structure and ground state.", "The gap in r²SCAN is typically 20 to 30% too narrow, by our tests."], "caution": "Some of these results are doubtful; see the notes after them.", "structure": {"cell": {"a": 4.934, "b": 8.066, "c": 11.311}, "sites": [["Sr", "4a", 0.0155, 0.0429, 0.164], ["Al", "4a", 0.0032, 0.1632, 0.8382], ["Al", "4a", 0.0143, 0.4715, 0.0427], ["Si", "4a", 0.0031, 0.2979, 0.5747], ["O", "4a", 0.0452, 0.3466, 0.9169], ["O", "4a", 0.1276, 0.2084, 0.6955], ["O", "4a", 0.1517, 0.3689, 0.1679], ["N", "4a", 0.169, 0.9804, 0.9044], ["N", "4a", 0.21, 0.6565, 0.9922]], "relaxed_in": "r²SCAN", "starting_structure": "a calculated one from the Materials Project"}, "values": {"sites": {"Sr": {"Vzz_1e21_V_per_m2": 4.61, "asymmetry": 0.69, "isotope": "87Sr", "quadrupole_coupling_size_MHz": 34.0, "highest_NQR_line_MHz": 5.44}, "Al1": {"Vzz_1e21_V_per_m2": -1.39, "asymmetry": 0.03, "Vzz_axis": "at 52° to its shortest bond (to O)", "isotope": "27Al", "quadrupole_coupling_size_MHz": 4.94, "highest_NQR_line_MHz": 1.48}, "Al2": {"Vzz_1e21_V_per_m2": -1.58, "asymmetry": 0.57, "Vzz_axis": "at 47° to its shortest bond (to O)", "isotope": "27Al", "quadrupole_coupling_size_MHz": 5.61, "highest_NQR_line_MHz": 1.59}, "Si": {"Vzz_1e21_V_per_m2": 1.87, "asymmetry": 0.17}, "O1": {"Vzz_1e21_V_per_m2": 2.76, "asymmetry": 0.74, "isotope": "17O", "quadrupole_coupling_size_MHz": 1.71, "highest_NQR_line_MHz": 0.472}, "O2": {"Vzz_1e21_V_per_m2": 5.46, "asymmetry": 0.28, "isotope": "17O", "quadrupole_coupling_size_MHz": 3.38, "highest_NQR_line_MHz": 0.999}, "O3": {"Vzz_1e21_V_per_m2": -1.74, "asymmetry": 0.99, "isotope": "17O", "quadrupole_coupling_size_MHz": 1.08, "highest_NQR_line_MHz": 0.285}, "N1": {"Vzz_1e21_V_per_m2": 1.44, "asymmetry": 0.96, "isotope": "14N", "quadrupole_coupling_size_MHz": 0.713, "highest_NQR_line_MHz": 0.707}, "N2": {"Vzz_1e21_V_per_m2": 2.47, "asymmetry": 0.96, "isotope": "14N", "quadrupole_coupling_size_MHz": 1.22, "highest_NQR_line_MHz": 1.21}}}, "ground_state": {"method": "r²SCAN", "program": "dft", "energy_above_hull_meV_per_atom": 3, "magnetic_order": "none"}, "notes_on_the_results": {"notes": ["By Löwdin's projections, Al1's p orbital along the axis of Vzz holds 0.46 electrons, and the two across it 0.40 each on average; Al2's p orbital along the axis of Vzz holds 0.47 electrons, and the two across it 0.42 each on average. These counts move charge from anions to cations, so they compare only between sites with like neighbours, and to about 0.03 electron. In our tests an imbalance of under 0.2 electron followed the gradient poorly.", "Where the asymmetry is near 1, Vzz's sign and axis say little."]}, "run_times": {"this_property": ["r²SCAN single point with electric field gradients (36 atoms, 96 k-points): 12 s on 16 vCPUs (AMD EPYC).", "r²SCAN single point (36 atoms, 96 k-points): 22 s on 16 vCPUs (AMD EPYC).", "Together these used 9.1 vCPU-minutes."]}}